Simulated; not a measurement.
{"conductor": "IrSi (MnP type)", "space_group": "Pnma (62)", "shape": "a free-standing wire along [010]", "atoms_in_the_bare_cut's_repeat": "Ir10Si10", "nominal_diameter_nm_at_r²SCAN's_lattice": 1.05, "series": ["The wires of IrSi (MnP type) along [010]"], "about": "The ballistic conductance counts the channels that are open along the current, with the atoms at rest. It's the most that this perfect periodic structure could pass, with ideal contacts, and isn't a resistivity: a real line conducts far less once it's longer than a mean free path, and roughness can scatter its surface's states most.", "method": "Plane-wave PAW DFT in VASP, in r²SCAN, PBEsol, RPBE and PBEsol+SOC, at 450 eV, with the datasets Si and Ir, about 11 Å of vacuum and no dipole correction. The structure is r²SCAN's, and in PBEsol and RPBE it's scaled evenly to that method's own bulk volume, without being relaxed again. PBEsol+SOC adds spin–orbit coupling to PBEsol's converged potential, without further self-consistency. The self-consistent run, which gives the work function, has a Gaussian smearing of 0.06 eV, and k-points that span 60 Å or more. In its fixed potential we took the bands and their slopes at 60 k-points in r²SCAN, on a mesh that is 3 times as fine near the Fermi level. Our own script then continued each level linearly across its cell of that mesh, found the chemical potential at 300 K, and averaged the number of open channels over the electrons' energies. The bulk's values are calculated likewise, along the same direction. The nominal diameter and cross-section are those of a cylinder that holds the conductor's atoms at the bulk's mean volume for an atom. The excess energy is at 0 K, over as much of the bulk crystal as its atoms make. 1 fΩ m² is 10⁻¹⁵ Ω m², and one quantum is 77.5 µS.", "structure_found_by": "Of the round cuts of about this diameter through the crystal, we took the one that breaks the fewest bonds for its girth and keeps near the formula, by a count of bonds and not by DFT. It keeps r²SCAN's bulk lattice along its axis, in the shortest repeat. PBEsol relaxed all its atoms, both as cut and from a shaken start with no symmetry. The shaken one ended no lower, to within 7 meV, so r²SCAN then relaxed the other. Longer repeats and other packings weren't searched, so it needn't be the lowest form, and a real wire might reconstruct or break up. r²SCAN's relaxation has 0.1 eV of smearing, and k-points that span 80 Å or more. With those it also tried a start with parallel moments and one with mixed signs. The cell is 0.003 eV lower with moments, so it was relaxed again with them, and the other methods start from those. Each method's final run also started from larger moments, whose state is taken, with no further relaxation, if it's over 3 meV lower. r²SCAN was also searched again with its final run's settings, from parallel and mixed moments, and the lowest settled state is taken if it's over 3 meV lower, in that method alone and with no further relaxation. Another magnetic order may be lower still.", "tests": "Our sums gave free electrons' exact conductance within 1% in one, two and three dimensions, but they can miscount at a node or a small gap, usually upwards, unless the mesh there is very fine. Several metals' bulk conductances are within about 1% of those that a second code, our DFT code, gave by another method, and CoSi's and CuAl2's within 3%. A finer mesh moved most tested bulks' by at most about 1%. In six wires, of Cu, Ru, Mo, NiAl, CoSi and NbAs, a cutoff of 600 eV, 5 Å more vacuum or denser k-points in the self-consistent run moved r²SCAN's conductance by at most 1.3%, its excess energy by 0.2% and its work function by 0.09 eV (2%). Two other settings matter more. ", "lab_check": "The conductance hasn't been checked against measurements. The work functions missed our check, on 24 clean faces of ten elements, in films of 1.5 nm or more, against Derry, Kern and Worth's recommended values (as arXiv:1902.07811 quotes them). On average r²SCAN's were 0.28 eV (5.9%) off, PBEsol's 0.20 eV (4.2%) and RPBE's 0.41 eV (8.7%), mostly too low, where our mark was 5%. Their changes between faces were 38 to 43% off, against a mark of 35%, though about 89% had the right sign.", "doubts": ["Some of these results are doubtful; see the notes after them."], "results": {"r²SCAN": {"ballistic_conductance_along": {"[010]": {"in_quanta_of_2e2_over_h": 5.29, "per_area_of_the_cross_section_per_fOhm_m2": 0.471, "the_bulk's_per_fOhm_m2": 0.681, "over_the_bulk's": 0.691, "quanta_with_the_chemical_potential_shifted_by_eV": {"-0.2": 5.45, "-0.1": 5.71, "+0.1": 5.92, "+0.2": 7.61}, "percent_in_the_up_spin": 60, "conductivity_over_the_bulk's_if_all_states_had_one_lifetime": 0.317}}, "density_of_states_at_the_chemical_potential_per_eV_and_atom_of_the_conductor": 0.522, "the_bulk's_density_of_states": 0.323, "work_function_eV": 4.7, "excess_energy_eV_per_atom": 0.88, "excess_energy_per_nominal_surface_J_m2": 2.62, "moments_in_the_atoms'_spheres_muB": {"least": -0.04, "most": 0.22, "sum": 0.59}}, "PBEsol": {"lengths_scaled_by": 0.9965, "ballistic_conductance_along": {"[010]": {"in_quanta_of_2e2_over_h": 5.47, "per_area_of_the_cross_section_per_fOhm_m2": 0.49, "the_bulk's_per_fOhm_m2": 0.693, "over_the_bulk's": 0.707, "quanta_with_the_chemical_potential_shifted_by_eV": {"-0.2": 4.84, "-0.1": 4.86, "+0.1": 6.3, "+0.2": 7.28}, "conductivity_over_the_bulk's_if_all_states_had_one_lifetime": 0.308}}, "density_of_states_at_the_chemical_potential_per_eV_and_atom_of_the_conductor": 0.632, "the_bulk's_density_of_states": 0.352, "work_function_eV": 4.76, "excess_energy_eV_per_atom": 0.913, "excess_energy_per_nominal_surface_J_m2": 2.73, "moments_in_the_atoms'_spheres_muB": "none"}, "RPBE": {"lengths_scaled_by": 1.0094, "ballistic_conductance_along": {"[010]": {"in_quanta_of_2e2_over_h": 5.38, "per_area_of_the_cross_section_per_fOhm_m2": 0.47, "the_bulk's_per_fOhm_m2": 0.676, "over_the_bulk's": 0.695, "quanta_with_the_chemical_potential_shifted_by_eV": {"-0.2": 4.69, "-0.1": 4.39, "+0.1": 6.21, "+0.2": 7.29}, "conductivity_over_the_bulk's_if_all_states_had_one_lifetime": 0.304}}, "density_of_states_at_the_chemical_potential_per_eV_and_atom_of_the_conductor": 0.652, "the_bulk's_density_of_states": 0.371, "work_function_eV": 4.56, "excess_energy_eV_per_atom": 0.74, "excess_energy_per_nominal_surface_J_m2": 2.16, "moments_in_the_atoms'_spheres_muB": "none"}, "PBEsol+SOC": {"lengths_scaled_by": 0.9965, "ballistic_conductance_along": {"[010]": {"in_quanta_of_2e2_over_h": 4.86, "per_area_of_the_cross_section_per_fOhm_m2": 0.435, "the_bulk's_per_fOhm_m2": 0.68, "over_the_bulk's": 0.64, "quanta_with_the_chemical_potential_shifted_by_eV": {"-0.2": 4.66, "-0.1": 4.6, "+0.1": 5.68, "+0.2": 6.79}, "conductivity_over_the_bulk's_if_all_states_had_one_lifetime": 0.271}}, "density_of_states_at_the_chemical_potential_per_eV_and_atom_of_the_conductor": 0.628, "the_bulk's_density_of_states": 0.356}}, "agreement_on_the_conductance_per_area": {"[010]": {"range_across_methods_as_percent_of_their_mean": 12, "it_is": "below the bulk's in every method"}}, "inside_the_wire": {"about": "In r²SCAN. The shares of the conductance along [010] weigh each state by its projections on the atoms' spheres, which favour d orbitals.", "a_bond_joins_atoms_of_the_ideal_cut_within_A": 2.89, "percent_of_the_bulk's_bonds_lost": 24, "mean_change_in_a_bond's_length_percent": -1.2, "widest_distance_across_between_nuclei_A": 9.2, "percent_of_atoms_that_lost_a_bond": 65, "percent_of_the_conductance_on_those": 77}, "structure_in_r²SCAN": {"repeat_A": [[3.2566, 0.0, 0.0]], "currents'_directions": {"[010]": [1.0, 0.0, 0.0]}, "atoms_A": [["Ir", 0.814, 4.871, 8.936], ["Si", 2.442, 6.774, 10.073], ["Si", 2.442, 3.986, 7.54], ["Ir", 2.442, 4.879, 11.43], ["Ir", 0.814, 7.631, 8.675], ["Si", 0.814, 6.083, 6.784], ["Si", 0.814, 3.115, 10.819], ["Ir", 0.814, 2.079, 8.661], ["Si", 0.814, 8.727, 10.88], ["Ir", 2.442, 7.671, 12.253], ["Si", 0.814, 5.949, 13.07], ["Ir", 2.442, 5.007, 5.369], ["Ir", 2.442, 7.721, 6.297], ["Si", 2.442, 1.203, 10.076], ["Ir", 2.442, 2.174, 12.23], ["Si", 2.442, 9.441, 7.859], ["Ir", 2.442, 2.042, 6.328], ["Si", 2.442, 4.084, 13.715], ["Ir", 0.814, 10.36, 9.206], ["Si", 0.814, 3.204, 5.131]], "their_moments_muB": [-0.01, 0.0, 0.0, -0.02, 0.02, 0.0, 0.0, 0.02, 0.01, 0.18, 0.0, -0.01, 0.01, 0.0, -0.01, 0.01, 0.08, 0.01, 0.18, 0.0]}, "notes_on_the_results": {"doubts": ["It has moments in r²SCAN, unlike the bulk in these runs. r²SCAN tends to overestimate a metal's moments, so they may be too large or spurious.", "The methods differ by over half on the largest moment, which is part of their spread.", "Its moments gain only 3 meV, on few k-points, and weren't checked on denser ones, which removed some such gains in other wires."]}, "run_times": ["r²SCAN relaxation of a bulk crystal, in VASP, 2 runs (8 atoms): 68 to 396 s each on 16 vCPUs (AMD EPYC).", "r²SCAN bands of a bulk crystal, in VASP (8 atoms): 623 s on 32 vCPUs (AMD EPYC).", "PBEsol relaxation of a bulk crystal, in VASP, 2 runs (8 atoms): 51 to 245 s each on 16 vCPUs (AMD EPYC).", "PBEsol bands of a bulk crystal, in VASP (8 atoms): 391 s on 32 vCPUs (AMD EPYC).", "RPBE relaxation of a bulk crystal, in VASP, 2 runs (8 atoms): 37 to 242 s each on 16 vCPUs (AMD EPYC).", "RPBE bands of a bulk crystal, in VASP (8 atoms): 320 s on 32 vCPUs (AMD EPYC).", "PBEsol bands with spin–orbit coupling of a bulk crystal, in VASP (8 atoms): 1,345 s on 32 vCPUs (Intel Xeon).", "PBEsol relaxation of a wire, in VASP, 2 runs (20 atoms): 495 to 568 s each on 32 vCPUs (AMD EPYC).", "r²SCAN relaxation of a wire, in VASP, 2 runs (20 atoms): 979 to 1,840 s each on 32 vCPUs (AMD EPYC).", "r²SCAN single point of a wire, in VASP, 5 runs (20 atoms): 589 to 968 s each on 32 vCPUs (AMD EPYC, Intel Xeon).", "r²SCAN bands of a wire, in VASP (20 atoms): 1,850 s on 32 vCPUs (AMD EPYC).", "r²SCAN single point of a bulk crystal, in VASP (8 atoms): 158 s on 16 vCPUs (AMD EPYC).", "PBEsol bands of a wire, in VASP (20 atoms): 1,072 s on 32 vCPUs (AMD EPYC).", "PBEsol single point of a wire, in VASP (20 atoms): 209 s on 32 vCPUs (AMD EPYC).", "PBEsol single point of a bulk crystal, in VASP (8 atoms): 155 s on 16 vCPUs (AMD EPYC).", "RPBE bands of a wire, in VASP (20 atoms): 1,835 s on 32 vCPUs (AMD EPYC).", "RPBE single point of a wire, in VASP (20 atoms): 372 s on 32 vCPUs (Intel Xeon).", "RPBE single point of a bulk crystal, in VASP (8 atoms): 89 s on 16 vCPUs (Intel Xeon).", "PBEsol bands with spin–orbit coupling of a wire, in VASP (20 atoms): 2,383 s on 32 vCPUs (AMD EPYC)."]}